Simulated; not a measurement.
{"formula": "MgIrPdZn", "space_group": "F-43m", "property": "optical response and colour of a metal", "method": {"name": "r²SCAN", "program": "dft", "known_error": "In our tests on 21 metals, its reflectance near 633 nm missed the measured one by 4 percentage points in the median, but by 19 to 28 in copper, TiN and AuAl₂, and in an earlier test by 38 in VN."}, "notes": ["The spectrum is that of independent particles, without local fields or spin–orbit coupling. The free electrons' damping isn't calculated, but taken as 0.1 eV. The transitions between bands are smeared by 0.1 eV, and their lifetimes, which would smooth peaks and dips, are left out.", "A reflectance is a flat surface's at normal incidence, and the colour is that of its mirror reflection in daylight. They and ε are means over polarisations. The film is free-standing and has that mean ε, and the sunlight is AM1.5G. The sphere is far smaller than the wavelength, and a value for a range is a mean over photon energy.", "The lowest plasmon is taken as the first energy at which ε₁ rises through zero with an ε₂ under 2, or under 5 if that zero is sharp. The strongest peak of energy loss can lie far higher. Over 8 eV ε₁ often grazes zero, so the plasmon can be many eV wide, and another zero could have counted. Its energy hasn't been tested against measurement."], "values": {"unscreened_plasma_energy_of_free_electrons_eV": 6.19, "lowest_plasmon_eV": 15.55, "interband_onset_eV": null, "reflectance_percent": {"450 nm": 58, "550 nm": 59, "633 nm": 60, "650 nm": 60}, "permittivity_at_633_nm": {"ε1": -6.8, "ε2": 18}, "interband_ε2": {"0.5 eV": 23, "0.75 eV": 31, "1 eV": 31, "1.25 eV": 28, "1.5 eV": 22, "2 eV": 17, "3 eV": 8.9, "5 eV": 6.0}, "plasmonic_quality_−ε1/ε2_at_633_nm": 0.38, "colour_CIELAB": {"L*": 81, "a*": 1, "b*": 2, "C*": 2}, "sunlight_absorbed_by_an_opaque_piece_percent": 35, "daylight_through_a_10_nm_film_percent": 27, "absorption_of_a_small_sphere_in_water_um2_per_um3": {"400 to 700 nm": 20, "700 to 1350 nm": 5.1}, "mean_interband_ε2_from_800_to_2500_nm": 28}, "structure": {"cell": {"a": 6.111}, "sites": [["Mg", "4a", 0, 0, 0], ["Ir", "4c", 0.25, 0.25, 0.25], ["Pd", "4d", 0.75, 0.75, 0.75], ["Zn", "4b", 0.5, 0.5, 0.5]], "relaxed_in": "r²SCAN", "starting_structure": "a calculated one from the Alexandria database"}, "ground_state": {"method": "r²SCAN", "program": "dft", "energy_above_hull_meV_per_atom": 50, "magnetic_order": "none"}, "notes_on_the_results": {"notes": ["The mean ε₁ first rises through zero at 6.44 eV, but with an ε₂ of 3.9 that is too damped to count as a plasmon. With such a loss a zero counts only if its width is under a fifth of its energy, and this one's width is more than that energy. The lowest zero that is sharp, or has little loss, is the plasmon at 15.55 eV.", "Up to 8 eV, the mean ε₂ of the transitions between bands has a local peak of 32 at 0.9 eV. It is already over 1 at 0.3 eV, the lowest energy that is looked at, so no onset is given. A clear window, in which it stays under 1 just above the plasmon, is looked for only where the plasmon lies under 5 eV.", "The absorption of a small sphere of it in water has no strong, clear peak between 0.5 and 5 eV, but rises to 69 μm² per μm³ by 5 eV. The sphere's plasmon needs ε₁ near −3.5 and a small ε₂."]}, "run_times": {"this_property": ["r²SCAN single point with independent-particle optics (4 atoms, 1,024 k-points, 58 bands, k·p interpolation between the k-points): 35 s on 4 vCPUs (Intel Xeon)."]}}